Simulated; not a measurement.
{"formula": "AuNpI5", "space_group": "C2/c", "property": "orbital make-up of the electronic states", "method": {"name": "r²SCAN+rVV10, with Löwdin's projections of the states", "program": "our DFT code", "known_error": "In our tests on 61 crystals, our DFT code and VASP agreed within 0.05 eV on a centre and 1 point on a share nine times in ten, but another choice of orbitals often changes a share by 10 to 60% of itself, and typically moves a centre by 0.1 eV, or by 0.3 for an early metal's d and 0.7 for a metal's p."}, "notes": ["Our DFT code projects the states on free atoms' orbitals, made orthogonal by Löwdin's method, and our own script averages over energy, so counts and shares are approximate.", "A shell's centre is the mean energy of the middle 80% of its filled states, over all its element's atoms, and its marks are the means around their 10% and 90% points. Its count includes its share of the bonds, so a formally empty shell has one too.", "Energies are from the valence-band top, and states are counted down to −12 eV, or −17 for Np 6d and I 5p. A shell may have gaps between its marks, so its centre is a mean and needn't be a level. Weight in a distant band can pull a mark far out, and the centre too.", "In reality the 5f states of Np are much changed by spin–orbit coupling and by correlation, which are left out, so their figures are only a rough guide.", "The shares of the highest filled and the lowest empty state are means over any states that are degenerate with them. Those within 0.3 eV can differ, since a flatter band nearby can outweigh that state.", "The rest of the states lies in shells that aren't named, such as most elements' outer s, or in no orbital, as between the atoms. Most metals' empty p shells aren't projected on, so their neighbours' counts and shares take in part of that weight.", "The d shell of Np is wide enough to take in part of the neighbours' states, so its weight in the filled states can be too high.", "These states are calculated without spin–orbit coupling, which would split Au 5d and I 5p.", "The remaining notes are on the crystal's structure and ground state.", "A partly filled 5f shell has several states in r²SCAN, and a calculation can end in one that is up to 0.1 eV per atom above the lowest, with another gap and another ranking of the magnetic orders.", "The ground state's moments on neptunium are the spins alone, without the orbital moments that spin–orbit coupling brings. The real moments on neptunium, and their order, may be quite different, or they may vanish.", "r²SCAN puts the filled 5f levels of neptunium too high and the empty ones too low, so the real gap may be much wider than r²SCAN's, as it was by 1.5 to 2 eV in our tests of three dioxides.", "r²SCAN+rVV10 can choose the wrong magnetic order, or give one to a crystal that really has none."], "caution": "The crystal's structure or ground state is in some doubt; see the notes after the results.", "structure": {"cell": {"a": 11.463, "b": 10.174, "c": 11.21, "beta": 117.37}, "sites": [["Au", "4e", 0, 0.5833, 0.25], ["Np", "4c", 0.25, 0.25, 0], ["I", "4e", 0, 0.8512, 0.25], ["I", "8f", 0.1201, 0.1981, 0.1653], ["I", "8f", 0.1722, 0.4641, 0.4737]], "relaxed_in": "r²SCAN+rVV10", "starting_structure": "a calculated one from the Alexandria database"}, "values": {"filled_shells": {"Au 5d": {"electrons_per_atom": 9.7, "centre_eV": -3.12, "lower_mark_eV": -4.5, "upper_mark_eV": -1.3}, "Np 6d": {"electrons_per_atom": 2.4, "centre_eV": null, "lower_mark_eV": null, "upper_mark_eV": -1.1}, "Np 5f": {"electrons_per_atom": 4.0, "centre_eV": -1.03, "lower_mark_eV": -1.7, "upper_mark_eV": -0.4}, "I 5p": {"electrons_per_atom": 5.1, "centre_eV": -1.86, "lower_mark_eV": -3.9, "upper_mark_eV": -0.5}}, "shares_within_0.3_eV_of_the_valence_band_top_percent": {"I 5p": 71, "Np 5f": 21, "Au 5d": 5, "Np 6d": 1, "the rest": 1}, "shares_within_0.3_eV_of_the_conduction_band_bottom_percent": {"Np 5f": 79, "I 5p": 19, "Np 6d": 1, "the rest": 2}, "shares_of_the_highest_filled_state_percent": {"I 5p": 60, "Np 5f": 30, "Au 5d": 9, "the rest": 2}, "shares_of_the_lowest_empty_state_percent": {"Np 5f": 85, "I 5p": 14, "the rest": 1}}, "ground_state": {"method": "r²SCAN+rVV10", "program": "our DFT code", "energy_above_hull_meV_per_atom": 86, "magnetic_order": "antiferromagnetic"}, "notes_on_the_results": {"notes": ["Part of Np 6d lies far down, among the s bands, which pull its lower mark down to −11.9 eV, and can pull its centre too, which comes out at −3.40 eV, so neither is given as a value.", "The remaining notes are on the crystal's structure and ground state.", "The ground state's band edges weren't searched for again with spin–orbit coupling, so its gap with that may be too wide."]}, "run_times": {"this_property": ["Our DFT code, r²SCAN+rVV10 single point with density of states (28 atoms, 36 k-points, 192-point k-mesh for the density of states, spin-polarised): 16 min on 32 vCPUs (Intel Xeon)."]}}